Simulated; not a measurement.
{"formula": "IrZnSn4", "space_group": "C2/m", "property": "Mössbauer parameters", "of": {"nucleus": "119Sn"}, "method": {"name": "r²SCAN", "program": "dft", "known_error": "In our tests its isomer shifts missed 27 measured ones by 0.12 mm/s on average, and its splittings were typically a quarter off, and too large for tin(II)."}, "notes": ["The parameters are for atoms at rest. Velocities are for the γ ray of 23.87 keV. The splitting has the sign of eQVzz, for the excited level's tabulated quadrupole moment Q of −132 mb (Stone, IAEA, INDC(NDS)-0833, 2021). A site's number counts its element's sites in the structure's order.", "The isomer shift is against CaSnO₃ or SnO₂, from the density at the nucleus by a straight line that is fitted to the measured shifts of 27 sites. How well it ranks similar crystals hasn't been tested.", "Spin–orbit coupling is left out, which can move the gradients at and beside Ir and Sn. In our tests it moved some heavy elements' by next to nothing, and Bi's in Bi₂Se₃ by over half.", "Where the asymmetry is near 1, the signs and Vzz's axis say little.", "The remaining notes are on the crystal's structure and ground state.", "r²SCAN puts grey tin, the reference for Sn, about 0.1 eV per atom too far below white tin, the metal (against the real difference in Mehl et al., arXiv:2010.07168). So a metal's formation energy can be about 0.1 eV too high for each Sn atom, as our fit to measured intermetallics also finds, with a wide scatter. That changes its energy above the hull only where elemental Sn is a competing phase."], "structure": {"cell": {"a": 9.598, "b": 9.554, "c": 7.092, "beta": 127.31}, "sites": [["Ir", "4g", 0, 0.2471, 0], ["Zn", "4f", 0.25, 0.25, 0.5], ["Sn", "4i", 0.0059, 0, 0.2243], ["Sn", "4i", 0.3017, 0, 0.7655], ["Sn", "8j", 0.1404, 0.3436, 0.772]], "relaxed_in": "r²SCAN", "starting_structure": "a calculated one from the Alexandria database"}, "values": {"sites": {"Sn1": {"isomer_shift_mm_per_s": 2.29, "quadrupole_splitting_mm_per_s": -0.47, "Vzz_1e21_V_per_m2": 5.42, "asymmetry": 0.55, "Vzz_axis": "at 79° to its shortest bond (to Ir)"}, "Sn2": {"isomer_shift_mm_per_s": 2.36, "quadrupole_splitting_mm_per_s": 0.19, "Vzz_1e21_V_per_m2": 2.0, "asymmetry": 0.98}, "Sn3": {"isomer_shift_mm_per_s": 2.33, "quadrupole_splitting_mm_per_s": 0.58, "Vzz_1e21_V_per_m2": -6.41, "asymmetry": 0.78, "Vzz_axis": "towards a neighbouring Ir"}}, "mean_isomer_shift_mm_per_s": 2.33}, "ground_state": {"method": "r²SCAN", "program": "dft", "energy_above_hull_meV_per_atom": 144, "magnetic_order": "none"}, "notes_on_the_results": {"notes": ["At Sn2, a coarser mesh of k-points changes the quadrupole splitting by 0.02 mm/s.", "At Sn2 the asymmetry is so near 1 that the quadrupole splitting and Vzz have no sign.", "By Löwdin's projections, Sn1's valence shell holds 1.55 s and 2.60 p electrons, of which the p orbital along the axis of Vzz holds 0.83 electrons, and the two across it 0.88 each on average; Sn2's valence shell holds 1.59 s and 2.67 p electrons, of which the p orbital along the axis of Vzz holds 0.96 electrons, and the two across it 0.85 each on average; Sn3's valence shell holds 1.57 s and 2.63 p electrons, of which the p orbital along the axis of Vzz holds 0.95 electrons, and the two across it 0.84 each on average. These counts move charge from anions to cations, so they compare only between sites with like neighbours, and to about 0.03 electron. In our tests an imbalance of under 0.2 electron followed the gradient poorly. In a few test crystals an s electron was worth about +3.6 mm/s of shift, and a p electron −0.4."]}, "run_times": {"this_property": ["r²SCAN single point with electric field gradients, 2 runs (12 atoms): 12 s (360 k-points) and 26 s (810 k-points) on 16 vCPUs (AMD EPYC).", "r²SCAN single point (12 atoms, 360 k-points): 20 s on 16 vCPUs (AMD EPYC).", "Together these used 15 vCPU-minutes."]}}